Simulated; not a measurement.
{"formula": "CsHoSiS4", "space_group": "P2_12_12_1", "property": "electronic permittivity and Born charges", "method": {"name": "HSE06 perturbation theory, with the ions held, on the structure from r²SCAN+rVV10", "program": "our DFT code", "known_error": "In our tests of HSE06 on 19 crystals without moments, the electronic permittivity was typically 2% from the measured one, and at worst 35% too low, but no tested crystal had 4f in the core."}, "notes": ["The indices and the reflectance, at normal incidence, hold well below the gap and above the vibrations, and the polarisability is by Clausius and Mossotti's relation. A single permittivity is a mean over directions, and the single index and the reflectance follow from the mean electronic permittivity. The principal indices are listed lowest first, and the birefringence is their spread.", "Tensors have x along a and y in the plane of a and b, and a Born tensor is that of the atom at its site's listed position, with a row for each direction of the field. An element's sites are numbered in the structure's order.", "The structure's stability wasn't tested in HSE06.", "The remaining notes are on the crystal's structure and ground state.", "Ho is calculated as trivalent, with its 4f electrons held in the core, so their moment and levels are left out. Its PAW file is pslibrary's, regenerated with an added f projector that was set by agreement with VASP.", "The gap in r²SCAN+rVV10 is usually too narrow, but the 4f levels that are left out, above all Pr's and Tb's, can really lie inside a wide gap, and make the real one narrower still."], "caution": "Some of these results are doubtful; see the notes after them.", "structure": {"cell": {"a": 6.283, "b": 6.644, "c": 17.547}, "sites": [["Cs", "4a", -0.0002, 0.0101, 0.0311], ["Ho", "4a", 0.2076, 0.5183, 0.7281], ["Si", "4a", 0.2099, 0.0202, 0.3328], ["S", "4a", 0.0564, 0.5154, 0.0952], ["S", "4a", 0.0648, 0.7469, 0.8533], ["S", "4a", 0.1029, 0.246, 0.8443], ["S", "4a", 0.1072, 0.0756, 0.2198]], "relaxed_in": "r²SCAN+rVV10", "starting_structure": "a measured one from the Crystallography Open Database"}, "values": {"electronic_permittivity": 4.22, "refractive_index": 2.05, "principal_refractive_indices": [1.936, 2.091, 2.127], "birefringence": 0.191, "reflectance_below_the_gap": 0.119, "electronic_polarisability_Å3_per_formula_unit": 22.6, "electronic_permittivity_tensor": [[4.52, 0, 0], [0, 4.37, 0], [0, 0, 3.75]], "born_charges_e": [{"site": "Cs", "mean": 1.46, "tensor": [[1.17, -0.01, -0.02], [-0.01, 1.29, 0.04], [-0.02, 0.05, 1.91]]}, {"site": "Ho", "mean": 3.32, "tensor": [[4.2, -0.02, 0.17], [-0.07, 3.56, -0.03], [-0.09, 0.16, 2.2]]}, {"site": "Si", "mean": 2.36, "tensor": [[3.0, -0.08, 0.04], [-0.04, 2.48, -0.41], [-0.31, -0.06, 1.6]]}, {"site": "S1", "mean": -1.76, "tensor": [[-2.32, 0.07, 0.17], [0.1, -1.18, 0.03], [0.29, 0.07, -1.79]]}, {"site": "S2", "mean": -1.75, "tensor": [[-1.9, -0.04, 0.01], [-0.05, -2.07, -0.2], [-0.02, -0.07, -1.29]]}, {"site": "S3", "mean": -1.83, "tensor": [[-1.95, 0.1, -0.2], [0.11, -2.33, 0.27], [-0.12, 0.18, -1.2]]}, {"site": "S4", "mean": -1.8, "tensor": [[-2.2, -0.36, -0.23], [-0.37, -1.75, 0.4], [-0.14, 0.21, -1.44]]}]}, "ground_state": {"method": "r²SCAN+rVV10", "program": "our DFT code", "energy_above_hull_meV_per_atom": 0, "magnetic_order_without_4f_moments": "none"}, "notes_on_the_results": {"notes": ["The field's k-mesh was a little too coarse. So HSE06's response is corrected by two thirds of the change that r²SCAN shows from that mesh to a converged one, since HSE06's electronic permittivity changed by about that share in our tests. Uncorrected, the mean electronic permittivity is 4.19.", "The remaining notes are on the crystal's structure and ground state.", "An estimate puts this formula's other structure higher. It rests on a stored DFT result in our DFT code's r²SCAN, shifted by a fit to the scale of our DFT code's r²SCAN+rVV10. Only the shift depends on a structure that a learned potential relaxed."]}, "run_times": {"this_property": ["Our DFT code, HSE06 single point (28 atoms, 9 k-points): 1.8 min on 16 vCPUs (AMD EPYC).", "Our DFT code, HSE06 DFPT permittivity and Born charges with their ground state (28 atoms, 9 k-points): 14 min on 32 vCPUs (AMD EPYC).", "Our DFT code, r²SCAN DFPT permittivity and Born charges with their ground state, 2 runs (28 atoms): 1.8 min (9 k-points) and 4.2 min (12 k-points, 72-point k-mesh for the field's response in a reduced basis) on 16 vCPUs.", "Together these used 9.5 vCPU-hours."]}}